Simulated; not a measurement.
{"formula": "Rb2NaInCl6", "space_group": "Fm-3m", "property": "spin–orbit splittings at the band edges", "method": {"name": "r²SCAN with spin–orbit coupling", "program": "dft", "known_error": "In our tests on 11 semiconductors with no atom heavier than tellurium, r²SCAN's split-off energies were typically 5% under the measured ones (in Carrier and Wei, arXiv:cond-mat/0403409), while its gaps are usually too narrow, and its spin splittings have had only one test against measurement (Sakano et al., arXiv:1205.3005)."}, "notes": ["The bands, and so the gap, were made self-consistent with spin–orbit coupling, with no atom moved.", "The crystal has an inversion, which with time reversal keeps every level twofold, so no band's spins are split.", "The remaining notes are on the crystal's structure and ground state.", "The gap of a halide in r²SCAN+rVV10 is typically 25 to 35% too narrow, by our tests."], "values": {"r²SCAN_gap_without_the_coupling_eV": 3.87, "r²SCAN_gap_with_the_coupling_eV": 3.85, "valence_top_at": "Γ", "conduction_bottom_at": "Γ", "valence_split_off_energy_eV": 0.067, "valence_spin_splitting_meV": 0, "valence_spin_splitting_coefficient_α_eV_Å": 0, "conduction_spin_splitting_meV": 0, "conduction_spin_splitting_coefficient_α_eV_Å": 0}, "structure": {"cell": {"a": 10.342}, "sites": [["Rb", "8c", 0.25, 0.25, 0.25], ["Na", "4a", 0, 0, 0], ["In", "4b", 0.5, 0.5, 0.5], ["Cl", "24e", 0.2578, 0, 0]], "relaxed_in": "r²SCAN+rVV10", "starting_structure": "a calculated one from the Materials Project"}, "ground_state": {"method": "r²SCAN+rVV10", "program": "dft", "energy_above_hull_meV_per_atom": 7, "magnetic_order": "none"}, "notes_on_the_results": {"notes": ["Without the coupling, the valence edge at Γ is a threefold level. With it, the edge there is fourfold, counting spins, and a twofold level lies 67 meV lower, which is the split-off energy.", "Without the coupling, the conduction edge isn't a threefold level that lies clear of the other bands, so it gets no split-off energy.", "The remaining notes are on the crystal's structure and ground state.", "The crystal lies 7 meV per atom above another structure of this formula, one from Alexandria in space group P2_1/c."]}, "run_times": {"this_property": ["r²SCAN single point, 2 runs (10 atoms): 5 s (4×4×4 k-mesh) and 5 s (5×5×5 k-mesh) on 4 vCPUs (AMD EPYC).", "r²SCAN single point with band energies, 2 runs (10 atoms, 4×4×4 k-mesh): 6 s (bands at 2 k-points) and 7 s (bands at 20 k-points) on 4 vCPUs (AMD EPYC).", "r²SCAN+SOC single point with band energies (10 atoms, 4×4×4 k-mesh, with a search for the band edges over many further k-points): 6 s on 16 vCPUs (AMD EPYC).", "Together these used 3.1 vCPU-minutes."]}}